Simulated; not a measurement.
{"formula": "Co2NbGa", "space_group": "Fm-3m", "property": "Bader charges", "method": {"name": "r²SCAN, with Bader's analysis of the density", "program": "our DFT code", "known_error": "In our tests on over 100 crystals, our DFT code's and VASP's mean charges of an element differed by 0.01 e in the median, and by about 0.3 e at most, in perchlorates, where our DFT code's match a calculation with all the electrons."}, "notes": ["A Bader charge is not an oxidation state: in a salt it's usually smaller, and in an alloy it also counts how the atoms share the space.", "Our own script averages the atoms' charges, and gives any maximum of the density on a bond between two like atoms of a non-metal or metalloid to those atoms.", "Electrons between the atoms, as in an electride, count as an atom's unless the density has a maximum there.", "The remaining notes are on the crystal's structure and ground state.", "r²SCAN can give a metal moments that are too large, or that the real one lacks, and can choose the wrong order."], "values": {"mean_charges_e": {"Co": -0.55, "Nb": 1.1, "Ga": 0.0}, "mean_basin_volumes_Å3": {"Co": 12.9, "Nb": 13.1, "Ga": 13.0}}, "structure": {"cell": {"a": 5.924}, "sites": [["Co", "8c", 0.25, 0.25, 0.25], ["Nb", "4a", 0, 0, 0], ["Ga", "4b", 0.5, 0.5, 0.5]], "relaxed_in": "r²SCAN", "starting_structure": "a measured one from the Crystallography Open Database"}, "ground_state": {"method": "r²SCAN", "program": "our DFT code", "energy_above_hull_meV_per_atom": 0, "magnetic_order": "ferromagnetic"}, "run_times": {"this_property": ["Our DFT code, r²SCAN single point with Bader charges (4 atoms, 16×16×16 k-mesh, spin-polarised): 18 s on 4 vCPUs (AMD EPYC)."]}}